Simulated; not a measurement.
{"material": "ZrO2 with La on 12.5% of the cation sites and compensating vacancies on 3.12% of the O sites, as a (111) film at -2% biaxial strain", "series": ["ZrO2 with 2n La on cation sites and n anion vacancies, in a cell of 32 formula units, as a (111) film at -2% strain: the number n changes", "Fluorite oxides with 4 La on cation sites and 2 anion vacancies, in a cell of 32 formula units, as a (111) film at -2% strain: the host changes", "ZrO2 with 4 X on cation sites and 2 anion vacancies, in a cell of 32 formula units, as a (111) film at -2% strain: the element X changes", "ZrO2 with 4 La on cation sites and 2 anion vacancies, in a cell of 32 formula units, as a (111) film: the strain changes"], "method": "Plane-wave PAW DFT in our DFT code, with static nuclei, in a neutral periodic cell of 32 formula units, Zr28La4O62. Structures were searched with the learned potential PET-MAD, which also proposed the steps, and relaxed on r²SCAN+rVV10's forces at the k-point (¼, ¼, ¼). Values in r²SCAN, PBEsol and LDA are each relaxed again in that functional, on its own lattice, and HSE06's are single points on the r²SCAN+rVV10 structures. Energies, gaps and charges are taken on four k-points that include Γ, after a search for lower electronic states, which also tries spin in the main method, and in the others if the gap is narrow. A gap is between the last filled and the first empty level there, a defect's included. The smooth cutoff is centred at 570 eV, or 510 eV in HSE06. The film is a bulk cell with no surfaces, whose plane is held at this strain from the same composition's stress-free polar phase (positive is tensile). It can stretch and shear out of that plane. The polar phase's long axis is a, its polar and spacer layers alternate along b, and its polar axis is c. Space groups are those of the pure oxides. Each phase was tested for a plateau by relaxing its atoms further, towards 0.001 eV/Å, and then its cell if they moved, and any fall of over 0.5 meV per formula unit was kept. The cations are in one fixed quasi-random arrangement. Coordinations are Hoppe's effective ones, with their weighted bond lengths. PET-MAD tried each compensating vacancy or guest anion on each site in turn, separately in each stress-free phase. With several such vacancies that reaches only a few of their arrangements, so a phase's lowest one may lie several to tens of meV per formula unit under the one that is given. The search for the tetragonal phase leans against forms in which Hf and Zr lose their eighth bond, and of two searches for a sevenfold phase, one that keeps it whole is preferred to one that half collapses. Each rival phase is clamped to the same plane, in the lowest of the orientations that fit it best. The polar phase has the film's named orientation, and is listed again in its own lowest one, which is the fair match for its rivals. Lattices are in the first one's axes. The orientations that are tried follow the pure phase's shape and symmetry, so with dopants or vacancies an untried one can lie lower. The other methods keep the main one's orientations, which needn't be their lowest, as the functionals differ in how far they favour a denser one. A phase that wasn't found may last in an orientation that fits less well. Two cells' levels are lined up by the mean electrostatic potential at their O atoms. There is no vibrational, surface or interface energy.", "known_errors": ["The checks against measurements give mean differences, for r²SCAN+rVV10 unless another method is named. Our marks were set beforehand. A value's is in brackets, and changes between compositions or stresses have to be within 50% of their size, with 80% going the right way.", "The polar phase's lattice constants, against measured ones of HfO2 with Ce, Y or Zr and of ZrO2: 0.6% off on 16 values (mark 1%). This met our marks.", "The HSE06 gap, against a film of Hf0.5Zr0.5O2: 6% too high on 1 value (mark 10%). This met our marks.", "The tetragonal phase's energy over the monoclinic's at 0 K, against the heats of that change in hot HfO2 and ZrO2: 28% too high on 2 values (mark 30%); the change is 98% off. This missed our marks.", "Whether the dopants with which one lab found a high remanent polarisation (Y, La, Sr, Ba, Nd, Sm and Er) favour polar over monoclinic HfO2, at 6.25%, more than those with a low one (Al, Ga, In, Mg, Co and Ni): 42 of 42 pairs go the right way. This met our marks. The order within either group wasn't tested.", "Which way HfO2's phases move with more Y, Sr, Ba, Mg or Ce, against experiment: 5 of 6 go the right way. This met our marks. The wrong one is Mg's.", "Other dopants weren't checked, nor the effects of vacancies or strain.", "VASP's r²SCAN+rVV10 differs by 6% on 23 energies (of 36 meV per formula unit on average).", "In undoped crystals, on 33 energies (of 47 meV per formula unit on average), the differences from the RPA are 6% for r²SCAN+rVV10, 33% for r²SCAN, 13% for PBEsol, 35% for LDA and 50% for HSE06.", "A doped cell's stress-free phases are searched twice, the second time harder. So a lower form may remain.", "Another quasi-random arrangement of the dopants changed 84 energies between phases by 24% on average, and 28 meV per formula unit at most."], "doubts": ["Some of these results are doubtful; see the notes after them."], "energy_over_the_antipolar_phase_meV_per_formula_unit": {"tetragonal (P4₂/nmc)": {"r²SCAN+rVV10": -51.4, "r²SCAN": -49.6, "HSE06": -52.1, "methods_agree_on_the_sign": "yes among these, but there is no value in PBEsol and LDA"}}, "lowest_of_these": {"r²SCAN+rVV10": "tetragonal", "r²SCAN": "tetragonal", "HSE06": "tetragonal"}, "phases": {"polar orthorhombic (Pca2₁)": {"search": "PET-MAD relaxed 17 starts, of which 16 kept this phase, and r²SCAN+rVV10 refined 1.", "not_found": "In r²SCAN+rVV10 it relaxed to a structure nearer to the tetragonal phase. It ended 0.27 Å rms from the pure tetragonal phase, with 1 atom over 0.7 Å from its sites, and 19% of the way to the polar phase. That end lies at -31.5 meV per formula unit from the antipolar phase."}, "monoclinic (P2₁/c)": {"search": "PET-MAD relaxed 3 starts, of which 0 kept this phase, and r²SCAN+rVV10 refined 1.", "not_found": "In r²SCAN+rVV10 it relaxed to a structure nearer to the cubic phase. It ended 0.40 Å rms from the pure cubic phase, with 6 atoms over 0.7 Å from its sites, and 22% of the way to the polar phase. That end lies at -32.6 meV per formula unit from the antipolar phase."}, "antipolar orthorhombic (Pbca)": {"search": "PET-MAD relaxed 22 starts, of which 19 kept this phase, and r²SCAN+rVV10 refined 4.", "r²SCAN+rVV10": {"a_b_c_A": [5.227, 5.145, 5.122], "angles_deg": [88.5, 89.0, 88.2], "volume_per_cation_site_A3": 34.41, "by_element": {"La": {"coordination": 7.2, "bond_A": 2.418, "bader_charge_e": 2.15}, "Zr": {"coordination": 6.6, "bond_A": 2.138, "bader_charge_e": 2.67}, "O": {"coordination": 3.3, "bond_A": 2.152, "bader_charge_e": -1.35}}, "mean_stress_in_the_plane_GPa": -5.9}, "r²SCAN": {"a_b_c_A": [5.242, 5.159, 5.136], "angles_deg": [88.4, 89.1, 88.2]}, "gap_eV": {"r²SCAN+rVV10": 4.05, "r²SCAN": 4.06, "HSE06": 5.17}, "lowest_sites_found": [{"what": "anion vacancy", "bonded_sites": ["Zr", "Zr", "Zr"], "nearest_dopant_A": 4.2, "nearest_vacancy_A": 2.9}, {"what": "anion vacancy", "bonded_sites": ["Zr", "Zr", "Zr", "Zr"], "nearest_dopant_A": 4.5, "nearest_vacancy_A": 2.9}]}, "tetragonal (P4₂/nmc)": {"search": "PET-MAD relaxed 19 starts, of which 19 kept this phase, and r²SCAN+rVV10 refined 4.", "r²SCAN+rVV10": {"a_b_c_A": [5.234, 5.151, 5.137], "angles_deg": [88.2, 88.8, 88.1], "volume_per_cation_site_A3": 34.58, "by_element": {"La": {"coordination": 7.5, "bond_A": 2.429, "bader_charge_e": 2.14}, "Zr": {"coordination": 6.7, "bond_A": 2.151, "bader_charge_e": 2.69}, "O": {"coordination": 3.4, "bond_A": 2.167, "bader_charge_e": -1.35}}, "mean_stress_in_the_plane_GPa": -2.6, "rms_shift_from_the_pure_phase_A": 0.3, "share_of_Hf_and_Zr_with_eight_bonds_of_those_that_vacancies_allow": 0.52}, "r²SCAN": {"a_b_c_A": [5.26, 5.164, 5.15], "angles_deg": [88.2, 88.7, 88.0]}, "PBEsol": {"a_b_c_A": [5.215, 5.138, 5.124], "angles_deg": [88.2, 88.8, 88.1]}, "LDA": {"a_b_c_A": [5.149, 5.096, 5.083], "angles_deg": [88.3, 89.0, 88.3]}, "gap_eV": {"r²SCAN+rVV10": 4.33, "r²SCAN": 4.35, "PBEsol": 3.85, "LDA": 3.87, "HSE06": 5.47}, "lowest_sites_found": [{"what": "anion vacancy", "bonded_sites": ["Zr", "Zr", "Zr", "Zr"], "nearest_dopant_A": 4.0, "nearest_vacancy_A": 6.0}, {"what": "anion vacancy", "bonded_sites": ["Zr", "Zr", "Zr", "Zr"], "nearest_dopant_A": 4.1, "nearest_vacancy_A": 6.0}]}, "best-oriented polar": {"search": "PET-MAD relaxed 22 starts, of which 16 kept this phase, and r²SCAN+rVV10 refined 3.", "not_found": "In r²SCAN+rVV10 it relaxed to a structure nearer to the tetragonal phase. It ended 0.27 Å rms from the pure tetragonal phase, with 1 atom over 0.7 Å from its sites, and 17% of the way to the polar phase. That end lies at -34.4 meV per formula unit from the antipolar phase."}, "non-polar orthorhombic (Pbcn)": {"not_found": "It wasn't found without stress, so it wasn't tried as a film."}}, "r²SCAN+rVV10_structure_of_the_polar_start's_end": {"cell_A": [[10.363, 0.235, 0.151], [0.024, 10.31, 0.151], [0.024, 0.235, 10.333]], "fractional_positions": {"La": "0.9991 0.9968 0.0000; 0.2526 0.5066 0.2710; 0.4897 0.4976 0.5083; 0.4978 0.7567 0.7595", "Zr": "0.0126 0.0128 0.4978; 0.9935 0.2537 0.2554; 0.9863 0.2450 0.7537; 0.0125 0.5043 0.0146; 0.0016 0.5008 0.5184; 0.9922 0.7489 0.2614; 0.0003 0.7337 0.7671; 0.2428 0.0093 0.2511; 0.2591 0.0164 0.7738; 0.2586 0.2618 0.0221; 0.2608 0.2321 0.5072; 0.2416 0.4939 0.7624; 0.2586 0.7571 0.0175; 0.2310 0.7521 0.5264; 0.5013 0.0079 0.0199; 0.5116 0.0101 0.5183; 0.5187 0.2558 0.2454; 0.4939 0.2586 0.7641; 0.5014 0.5070 0.0056; 0.5090 0.7493 0.2506; 0.7547 0.0095 0.2547; 0.7390 0.0116 0.7703; 0.7590 0.2693 0.0106; 0.7541 0.2494 0.5093; 0.7600 0.5023 0.2622; 0.7452 0.4962 0.7574; 0.7570 0.7470 0.0066; 0.7329 0.7379 0.4989", "O": "0.1432 0.1311 0.1233; 0.1180 0.1398 0.3687; 0.1396 0.1120 0.6164; 0.1166 0.1336 0.8569; 0.1152 0.3767 0.1580; 0.1399 0.3808 0.4349; 0.0974 0.3847 0.6758; 0.1432 0.3803 0.9174; 0.1287 0.6360 0.1181; 0.1038 0.6423 0.3901; 0.1207 0.6194 0.6314; 0.1190 0.6158 0.8748; 0.1176 0.8741 0.1578; 0.1541 0.8961 0.3983; 0.0557 0.8605 0.6211; 0.1467 0.8624 0.8733; 0.3931 0.1245 0.1562; 0.3575 0.0714 0.4097; 0.3942 0.1204 0.6543; 0.3585 0.1420 0.9010; 0.3851 0.3713 0.1190; 0.3900 0.3303 0.3771; 0.3471 0.3573 0.6362; 0.3926 0.3940 0.8724; 0.3992 0.6286 0.1391; 0.3653 0.6889 0.3899; 0.3561 0.6207 0.6468; 0.3637 0.6321 0.9050; 0.3642 0.8752 0.1494; 0.3453 0.8851 0.6216; 0.3818 0.9008 0.9005; 0.6395 0.1412 0.1142; 0.6148 0.1098 0.3686; 0.6339 0.1322 0.6190; 0.5956 0.1128 0.8658; 0.6259 0.3954 0.1442; 0.6486 0.3601 0.3832; 0.6212 0.3737 0.6551; 0.6319 0.3663 0.8961; 0.6392 0.6437 0.1254; 0.6287 0.6225 0.3646; 0.6337 0.6223 0.6234; 0.6334 0.6113 0.8816; 0.6079 0.9038 0.1674; 0.5800 0.8535 0.4153; 0.6690 0.8850 0.6380; 0.6372 0.8801 0.9151; 0.8793 0.1313 0.1521; 0.8673 0.1300 0.3938; 0.8863 0.1057 0.6434; 0.8470 0.1406 0.8861; 0.8716 0.3805 0.1182; 0.8970 0.3839 0.3671; 0.8623 0.3708 0.6149; 0.8875 0.3842 0.8672; 0.8914 0.6201 0.1570; 0.8631 0.6211 0.4022; 0.8724 0.6332 0.6530; 0.8784 0.6277 0.9092; 0.8526 0.8671 0.1335; 0.8716 0.8793 0.3889; 0.8746 0.8741 0.8446"}}, "notes_on_the_results": {"doubts": ["In PBEsol, the antipolar phase relaxed to a structure nearer to the cubic phase. It ended 0.44 Å rms from the pure cubic phase, with 12 atoms over 0.7 Å from its sites, and 49% of the way to the antipolar phase.", "In LDA, the antipolar phase relaxed to a structure nearer to the cubic phase. It ended 0.40 Å rms from the pure cubic phase, with 10 atoms over 0.7 Å from its sites, and 42% of the way to the antipolar phase.", "The cell that is listed as tetragonal is so only on average. It has distorted with the cell's own period, and only 52% of the Hf and Zr that could have eight bonds keep them. An undistorted tetragonal phase would lie higher."]}, "run_times": ["one phase's search with PET-MAD, and its r²SCAN+rVV10 relaxations in our DFT code, 5 runs (94 atoms): 1,228 to 3,048 s each on 4 vCPUs (AMD EPYC).", "one phase's search with PET-MAD, and its r²SCAN+rVV10 relaxations in our DFT code, 5 runs (94 atoms): 2,036 to 3,529 s each on 8 vCPUs (AMD EPYC).", "tighter r²SCAN+rVV10 relaxations of the phases in our DFT code, 3 runs (94 atoms): 59 to 71 s each on 8 vCPUs (AMD EPYC, AMD EPYC 9755).", "one phase's r²SCAN+rVV10 relaxations in our DFT code as a clamped film, with starts and steps from PET-MAD, 5 runs (94 atoms): 320 to 2,077 s each on 8 vCPUs (AMD EPYC, AMD EPYC 9755, Intel Xeon, Intel Xeon Platinum 8488C).", "r²SCAN+rVV10 single points in our DFT code, with a search for lower electronic states and Bader charges (94 atoms): 1,049 s on 8 vCPUs (AMD EPYC 9755).", "the phases, bands and saddle relaxed again in r²SCAN, in our DFT code, with steps from PET-MAD (94 atoms): 208 s on 8 vCPUs (AMD EPYC 9755).", "tighter r²SCAN relaxations of the phases in our DFT code (94 atoms): 151 s on 8 vCPUs (AMD EPYC 9755).", "r²SCAN single points in our DFT code, with a search for lower electronic states (94 atoms): 167 s on 8 vCPUs (AMD EPYC 9755).", "the phases, bands and saddle relaxed again in PBEsol, in our DFT code, with steps from PET-MAD (94 atoms): 255 s on 8 vCPUs (AMD EPYC 9755).", "tighter PBEsol relaxations of the phases in our DFT code (94 atoms): 54 s on 8 vCPUs (AMD EPYC 9755).", "PBEsol single points in our DFT code, with a search for lower electronic states (94 atoms): 24 s on 8 vCPUs (AMD EPYC 9755).", "the phases, bands and saddle relaxed again in LDA, in our DFT code, with steps from PET-MAD (94 atoms): 229 s on 8 vCPUs (AMD EPYC 9755).", "tighter LDA relaxations of the phases in our DFT code (94 atoms): 34 s on 8 vCPUs (AMD EPYC 9755).", "LDA single points in our DFT code, with a search for lower electronic states (94 atoms): 18 s on 8 vCPUs (AMD EPYC 9755).", "HSE06 single points in our DFT code, with a search for lower electronic states (94 atoms): 20 s on one H100."]}